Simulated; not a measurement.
{"formula": "BiSnBS4", "space_group": "P2_1", "property": "point defect", "of": {"defect": "Sn on Bi's site"}, "method": {"name": "DD-RSH-CAM supercell at one k-point, with the atoms held where r²SCAN+rVV10 left them after a search in PBEsol, and corrected for its size", "program": "VASP 6.6.1, with our DFT code for the band gap and the permittivities, and pydefect 0.10.1 for the correction"}, "notes": ["Charges from +1 to −1 were calculated, in a supercell of 56 atoms whose images lie 11.2 Å apart. There, at one mean-value k-point, away from Γ, VASP relaxed ten defect structures with PBEsol, and then, with r²SCAN+rVV10, the best at each charge that the defect held. A relaxation stops, often at its first step in the second functional, once it is predicted to gain under 4 meV more in the first or 8 meV in the second, and that gain is counted. One that runs out of steps may have up to 50 meV left. The size correction (after Kumagai and Oba) uses a static permittivity of 11 to 56 by axis.", "Only the nearest neighbours are listed, so longer bonds may be left out.", "The remaining notes are on the crystal's structure and ground state.", "Without spin–orbit coupling, the gap in r²SCAN+rVV10 of a compound of Pb, Bi or Po can be far wider than the real one, as it is in PbTe and Bi₂Te₃.", "With spin–orbit coupling a gap in r²SCAN+rVV10 is usually too narrow, so it needn't be nearer the real one than the gap without."], "caution": "Some of these results are doubtful; see the notes after them.", "values": {"host_band_gap_eV": 2.23, "stable_charges": [1, -1], "further_charges_may_be_stable": true, "transition_levels": [{"charges": "+1/-1", "above_valence_band_eV": 0.41, "below_conduction_band_eV": 1.81}]}, "structure": {"cell": {"a": 5.979, "b": 6.267, "c": 9.124, "beta": 107.63}, "sites": [["Bi", "2a", 0.1919, 0, 0.355], ["Sn", "2a", 0.2301, 0.0724, 0.9426], ["B", "2a", 0.3468, 0.4963, 0.3032], ["S", "2a", 0.0651, 0.4929, 0.3398], ["S", "2a", 0.0967, 0.4801, 0.9218], ["S", "2a", 0.4931, 0.251, 0.2826], ["S", "2a", 0.5035, 0.7403, 0.2988]], "relaxed_in": "r²SCAN+rVV10", "starting_structure": "a guess, made by putting other elements into another crystal's structure, and relaxing or resizing it with learned potentials"}, "ground_state": {"method": "r²SCAN+rVV10", "program": "our DFT code", "energy_above_hull_meV_per_atom": 0, "magnetic_order": "none"}, "notes_on_the_results": {"notes": ["VASP then ran DD-RSH-CAM on three of the defect's structures and on the perfect cell, with the atoms held. Those are the states that were stable in r²SCAN or might become so, and the hybrid hasn't tested any other charge. The valence-band top is the perfect cell's highest level, moved by r²SCAN's step from its k-point to the true top, and the gap of 2.2 eV is DD-RSH-CAM's by our DFT code. These values leave out spin–orbit coupling, which narrows the ground state's gap by 0.18 eV. DD-RSH-CAM's share of exact exchange falls from 100% at short range to 13% at long range, which is the inverse of the crystal's electronic permittivity, and is half way between at 0.4 Å.", "As the Fermi level rises through the gap, the defect's charge goes from +1 to −1. (+1/−1) lies 0.41 eV above the valence-band top and 1.81 eV below the conduction-band bottom. It takes more than one electron at once, but there the charge 0 lies 0.02 eV higher, so near that a negative U isn't shown.", "Counting from the valence-band top, the study from r²SCAN+rVV10's energies, in HSE06's gap of 2.1 eV, has (0/−1) at 0.40 eV. That puts (0/−1) 1.66 eV below HSE06's conduction-band bottom. That study's energy at a charge of 0 isn't plain r²SCAN's, whose self-interaction tends to spread a carrier. The trapped hole's energy is taken from its orbital, as calculated in the same structure without that carrier.", "At a charge of −1, it has 3 S at 2.63 Å, where Bi had 3 S at 2.60 to 2.64 Å. At a charge of +1, it has 5 S at 2.63 to 3.12 Å and 1 B at 3.12 Å, where Bi had 3 S at 2.60 to 2.64 Å, and lies 0.9 Å off the site, and one Sn atom has moved 1.2 Å away from the defect's site, and two S have formed a bond of 2.09 Å.", "With self-interaction taken out, the study in r²SCAN traps a hole 0.40 eV from the valence-band top, at a charge of 0. Methods can differ by half an eV or more on such a carrier, even on one structure.", "At a charge of −1 at least one starting structure didn't settle, or rearranged the whole cell, and is left out.", "No starting structure put a second hole into the first one's distortion, so a state with two may lie lower than any here, which would deepen its level or add one."], "on_the_method": {"known_error": "This sort of defect wasn't checked systematically, but donors' levels deeper than 0.1 eV were 0.4 eV from measured ones on average, and anion vacancies' 0.2 eV."}}, "run_times": {"this_property": ["Our DFT code, r²SCAN DFPT permittivity and Born charges with their ground state (14 atoms, 60 k-points, further k-points of its own for the field's response): 46 s on 16 vCPUs (AMD EPYC).", "Our DFT code, RPA@r²SCAN dielectric matrix at one q-point with its ground state (14 atoms, 2 k-points, 1,359 empty bands, 150 eV screening cutoff): 47 s on 16 vCPUs (Intel Xeon).", "Our DFT code, DD-RSH-CAM single point (14 atoms, 30 k-points): 75 s on 16 vCPUs (AMD EPYC).", "Our DFT code, DD-RSH-CAM's screened stand-in single point with band energies (14 atoms, 30 k-points, bands at 5 k-points): 1.8 min on 16 vCPUs (AMD EPYC).", "Our DFT code, r²SCAN single point, 2 runs (14 atoms): 10 s (30 k-points) and 26 s (120 k-points) on 4 vCPUs (AMD EPYC).", "Our DFT code, r²SCAN single point with band energies (14 atoms, 30 k-points, bands at 100 k-points): 16 s on 16 vCPUs (AMD EPYC).", "Our DFT code, r²SCAN single point with band energies, 2 runs (14 atoms, 30 k-points): 22 s (bands at 35 k-points) and 26 s (bands at 40 k-points) on 4 vCPUs (AMD EPYC).", "Our DFT code, HSE06 single point with band energies (14 atoms, 30 k-points, bands at 5 k-points): 88 s on 16 vCPUs (AMD EPYC).", "Our DFT code, r²SCAN single point with band energies (14 atoms, 60 k-points, bands at 4 k-points): 20 s on 4 vCPUs (AMD EPYC).", "Our DFT code, r²SCAN DFPT Γ-point phonons, permittivity and Born charges with their ground state (14 atoms, 60 k-points, further k-points of its own for the field's response): 61 s on 16 vCPUs (AMD EPYC).", "Our DFT code, r²SCAN DFPT Γ-point phonons with their ground state (14 atoms, 200 k-points): 87 s on 16 vCPUs (AMD EPYC).", "pydefect, finite-size charge corrections, 14 runs: 2 to 3 s each on 4 vCPUs (AMD EPYC), summing to 33 s.", "Its runs, timed or not, include those on the perfect crystal, and the semilocal search for the defect's structures."]}}